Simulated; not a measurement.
{"formula": "BaNbF7", "space_group": "P2_1/m", "property": "lattice thermal conductivity", "of": {"temperature_K": 600}, "method": {"name": "the phonons' Boltzmann equation with three-phonon, four-phonon and isotope scattering, and wave-like tunnelling between branches, on forces from r²SCAN", "program": "The DFT code, phono3py 4.13 and FourPhonon 1.3, with our own scripts for the force constants", "known_error": "In our tests near 300 K, some in PBEsol, crystals that were too anharmonic for this method or had imaginary modes came out at 0.3 to 4 times the measured value."}, "notes": ["The crystal is taken as perfectly ordered, and any mixing of its elements on one kind of site, as in a solid solution, would usually lower the conductivity, and greatly if their masses differ widely.", "An element's sites are numbered in the order in which the structure lists them.", "Wavevectors q are in the reciprocal axes of the conventional cell.", "The remaining notes are on the crystal's structure and ground state.", "The gap of a halide in r²SCAN is typically 25 to 35% too narrow, by our tests."], "caution": "Some of these results are doubtful; see the notes after them.", "structure": {"cell": {"a": 4.989, "b": 7.508, "c": 7.003, "beta": 94.12}, "sites": [["Ba", "2e", 0.0343, 0.25, 0.313], ["Nb", "2e", 0.4566, 0.25, 0.7832], ["F", "2e", 0.1582, 0.25, 0.9426], ["F", "2e", 0.5787, 0.25, 0.5182], ["F", "2e", 0.6254, 0.25, 0.0447], ["F", "4f", 0.1967, 0.0797, 0.6466], ["F", "4f", 0.3336, 0.5364, 0.2112]], "relaxed_in": "r²SCAN", "starting_structure": "a guess, made by putting other elements into a known structure and scaling its cell"}, "values": {"conductivity_W_per_m_K": null}, "ground_state": {"method": "r²SCAN", "program": "dft", "energy_above_hull_meV_per_atom": 8, "magnetic_order": "none"}, "notes_on_the_results": {"notes": ["The conductivity isn't settled, since at 600 K the calculated widths of its phonons are on average 20.8% of their frequencies, counting none as over 100%, and we trust this perturbation theory only up to 8%. Without four-phonon scattering, whose calculated rates are unsure once they are so high, the mean width would be 7.5%. The fitted force constants give no imaginary phonon.", "The solution itself came to 0.66 W/(m K), as a mean over directions. That and the figures below may be far off, and count as no values. In our tests, crystals that were too anharmonic mostly came out at 0.4 to 0.9 times their measured conductivities, but CuI at 4 times. The force constants were fitted to the forces in 78 randomly displaced supercells, with Born charges found by perturbation theory with r²SCAN.", "By direction, the solution came to 0.61 W/(m K) along a, 0.64 along b and 0.72 along c.", "The heat capacity is 2.71 MJ/(m³ K). In displacements as large as classical thermal motion's, the cubic forces are 24% of the harmonic ones. The strongest bonds set that figure, which says little of a loosely held atom. Over all the modes, most of which carry little heat, the phonons' widths are on average 20.8% of their frequencies, and would be 7.5% without four-phonon scattering. Four-phonon collisions make 47% of the scattering of those that carry the heat.", "Half of the heat is carried by phonons below 55 cm⁻¹, and nine tenths below 543, in a spectrum that reaches 667 and whose widest gap runs from 182 to 226. Half is carried by free paths of over 0.66 nm, in modes that hold 1.9% of the heat capacity. Half is carried by phonons that are faster than 1.8 km/s, and half by those that live longer than 0.40 ps. These medians follow whichever modes still carry the heat, so more scattering can raise them.", "By frequency, in steps of 100 cm⁻¹ from zero, the shares of the heat are 65, 9, 3, 6, 3, 6 and 7%. By branch, counted from the lowest at each wavevector, the first 6 carry 19, 23, 8, 6, 3 and 1%, and the other 48 together 40%.", "These are the 8 modes with the largest shares of the heat on this mesh of 441 wavevectors, each with its number of equivalent wavevectors, its frequency, speed and lifetime, and their joint share: branch 2 at q = (1/9, 0, 0), ×2, 21 cm⁻¹, 2.9 km/s, 4.3 ps, 2.8%; branch 2 at q = (0, 0, 1/7), ×2, 18 cm⁻¹, 2.7 km/s, 5.5 ps, 2.7%; branch 2 at q = (1/9, 1/7, 0), ×4, 24 cm⁻¹, 2.8 km/s, 2.8 ps, 2.6%; branch 2 at q = (0, 1/7, 0), ×2, 16 cm⁻¹, 2.4 km/s, 5.4 ps, 1.9%; branch 2 at q = (0, 1/7, 1/7), ×4, 25 cm⁻¹, 2.7 km/s, 2.1 ps, 1.8%; branch 1 at q = (1/9, 0, −1/7), ×2, 20 cm⁻¹, 2.2 km/s, 5.6 ps, 1.7%; branch 1 at q = (0, 0, 1/7), ×2, 14 cm⁻¹, 2.2 km/s, 5.1 ps, 1.7%; branch 1 at q = (1/9, 1/7, −1/7), ×4, 22 cm⁻¹, 2.1 km/s, 2.6 ps, 1.3%. The modes nearest Γ also stand for the longer waves that the mesh misses, so their shares, and those of the lowest frequencies, depend on the mesh. The four-phonon rates are sampled at random, so the lifetime and share of a mode that is scattered mostly that way can be far off.", "It would be 42% higher without four-phonon scattering, the same with one isotope of each element, and the same by relaxation times, which treat every collision as resisting the flow. Tunnelling between modes gives 71% of it, or 0.46 W/(m K), which is left out of the shares of the heat above. Our own correction for the longest sound waves, which phono3py's mesh samples poorly, gives 3% of the conductivity. In grains of 100 nm, whose walls scatter every phonon, it is 0.65 W/(m K), or 98% as much. That includes 0.46 W/(m K) of tunnelling, which was calculated again with the walls' scattering added to the modes' widths. Of the heat in those grains, tunnelling aside, half is carried below 58 cm⁻¹ and nine tenths below 549, and the lowest three branches carry 49%. With tunnelling, the conductivity within such a grain is 0.60 W/(m K) along a, 0.64 along b and 0.71 along c. Tunnelling isn't calculated again for the mean values without four-phonon scattering and with one isotope of each element, but is held at 0.46 W/(m K).", "By the fitted force constants, the lowest optical mode at Γ is 31 cm⁻¹, with 88% of its kinetic energy on F (36% on F5 and 22% on F3); and the lowest mode of the waves that double the cell, at q = (0, 1/2, 0), is 37 cm⁻¹, with 38% of its kinetic energy on F (12% on F5), 37% on Ba and 25% on Nb. Under 40 cm⁻¹ the fit can be off by tens of cm⁻¹, and can hide a weak instability. A mode can be low because its atoms are heavy, so these shares needn't show which atom is held most loosely.", "At 600 K its phonons are strongly damped. Heat then also shifts their frequencies, which is left out, and can change the value by a third or more.", "A separate calculation of its harmonic spectrum, by frozen waves, found no imaginary mode at its own wavevectors.", "The remaining notes are on the crystal's structure and ground state.", "The crystal lies 8 meV per atom above another structure of this formula, one built by analogy with a form of BaTaF₇, in space group Pa-3."]}, "run_times": {"this_property": ["Drawing of randomly displaced supercells: 2 s on 4 vCPUs (AMD EPYC).", "r²SCAN single point, 72 runs: from 8 s (54 atoms, 2×2×2 k-mesh) to 22 s (90 atoms, 6 k-points) on 16 vCPUs (AMD EPYC), summing to 16 min.", "r²SCAN single point, 10 runs: from 14 s (54 atoms, 4 k-points) to 21 s (54 atoms, 6 k-points) on 4 vCPUs (AMD EPYC), summing to 2.9 min.", "r²SCAN DFPT permittivity and Born charges with their ground state (18 atoms, 45 k-points, further k-points of its own for the field's response): 7 s on 16 vCPUs (AMD EPYC).", "phono3py and FourPhonon, phonon Boltzmann transport with three-phonon scattering and randomly sampled four-phonon processes, after a fit of force constants to given forces (18 atoms, 441 three-phonon q-points): 6.6 min on 16 vCPUs (AMD EPYC).", "Together these used 6.1 vCPU-hours."]}}